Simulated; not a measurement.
{"formula": "Hf8Al", "space_group": "I4/mmm", "property": "optical response and colour of a metal", "method": {"name": "r²SCAN", "program": "dft", "known_error": "In our tests on 21 metals, its reflectance near 633 nm missed the measured one by 4 percentage points in the median, but by 19 to 28 in copper, TiN and AuAl₂, and in an earlier test by 38 in VN."}, "notes": ["The spectrum is that of independent particles, without local fields or spin–orbit coupling. The free electrons' damping isn't calculated, but taken as 0.1 eV. The transitions between bands are smeared by 0.1 eV, and their lifetimes, which would smooth peaks and dips, are left out.", "A reflectance is a flat surface's at normal incidence, and the colour is that of its mirror reflection in daylight. They and ε are means over polarisations. The film is free-standing and has that mean ε, and the sunlight is AM1.5G. The sphere is far smaller than the wavelength, and a value for a range is a mean over photon energy. The dip is the lowest clear local minimum from 390 to 750 nm, and its place is only rough.", "The lowest plasmon is taken as the first energy at which ε₁ rises through zero with an ε₂ under 2, or under 5 if that zero is sharp. The strongest peak of energy loss can lie far higher. Over 8 eV ε₁ often grazes zero, so the plasmon can be many eV wide, and another zero could have counted. Its energy hasn't been tested against measurement."], "values": {"unscreened_plasma_energy_of_free_electrons_eV": 2.93, "polarisation_of_plasmon_and_onset": "none, as they are those of the mean ε", "lowest_plasmon_eV": 16.76, "interband_onset_eV": null, "reflectance_percent": {"450 nm": 48, "550 nm": 54, "633 nm": 60, "650 nm": 61}, "permittivity_at_633_nm": {"ε1": -6.6, "ε2": 18}, "dip_in_reflectance": {"wavelength_nm": 410, "reflectance_percent": 45}, "interband_ε2": {"0.5 eV": 94, "0.75 eV": 78, "1 eV": 54, "1.25 eV": 39, "1.5 eV": 27, "2 eV": 17, "3 eV": 12, "5 eV": 9.5}, "plasmonic_quality_−ε1/ε2_at_633_nm": 0.36, "colour_CIELAB": {"L*": 79, "a*": 0, "b*": 7, "C*": 7}, "sunlight_absorbed_by_an_opaque_piece_percent": 38, "daylight_through_a_10_nm_film_percent": 26, "width_of_hyperbolic_range_eV": 0.0, "absorption_of_a_small_sphere_in_water_um2_per_um3": {"400 to 700 nm": 18, "700 to 1350 nm": 4.4}, "mean_interband_ε2_from_800_to_2500_nm": 56}, "structure": {"cell": {"a": 9.453, "c": 4.333}, "sites": [["Hf", "8h", 0.3349, 0.3349, 0], ["Hf", "8i", 0.3318, 0, 0], ["Al", "2a", 0, 0, 0]], "relaxed_in": "r²SCAN", "starting_structure": "a calculated one from the Alexandria database"}, "ground_state": {"method": "r²SCAN", "program": "dft", "energy_above_hull_meV_per_atom": 49, "magnetic_order": "none"}, "notes_on_the_results": {"notes": ["The free electrons' plasma energy is 2.93 eV (2.9 across c and 3.0 along c). The mean ε₁ first rises through zero at 0.43 eV, but with an ε₂ of 110 that is too damped to count as a plasmon. The lowest zero that is sharp, or has little loss, is the plasmon at 16.76 eV.", "The mean ε₂ of the transitions between bands is already over 1 at 0.3 eV, the lowest energy that is looked at, so no onset is given. A clear window, in which it stays under 1 just above the plasmon, is looked for only where the plasmon lies under 5 eV.", "At 633 nm, depending on the polarisation, it reflects 62% across c and 57% along c, a contrast of 4 points by the unrounded values.", "The absorption of a small sphere of it in water has no strong, clear peak between 0.5 and 5 eV, but rises to 56 μm² per μm³ by 5 eV. The sphere's plasmon needs ε₁ near −3.5 and a small ε₂.", "From 2.80 eV to 3.12 eV, ε₁ is negative for one polarisation and positive for another, and that is the widest of several such stretches. But to count as hyperbolic it has to be larger in size than ε₂ in both, and no such range is 0.05 eV wide. Within that stretch it comes nearest at 2.86 eV, where ε is −1.3 + 12i across c and 1.1 + 11i along c."]}, "run_times": {"this_property": ["r²SCAN single point with independent-particle optics (9 atoms, 320 k-points, 80-point k-mesh for the optics, 203 bands, k·p interpolation between the k-points): 1.9 min on 4 vCPUs (AMD EPYC)."]}}